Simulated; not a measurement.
{"formula": "Sn2TeSe", "space_group": "Pmc2_1", "property": "Mössbauer parameters", "of": {"nucleus": "119Sn"}, "method": {"name": "r²SCAN+rVV10", "program": "dft", "known_error": "In our tests its isomer shifts missed 27 measured ones by 0.12 mm/s on average, and its splittings were typically a quarter off, and too large for tin(II)."}, "notes": ["The parameters are for atoms at rest. Velocities are for the γ ray of 23.87 keV. The splitting has the sign of eQVzz, for the excited level's tabulated quadrupole moment Q of −132 mb (Stone, IAEA, INDC(NDS)-0833, 2021). A site's number counts its element's sites in the structure's order.", "The isomer shift is against CaSnO₃ or SnO₂, from the density at the nucleus by a straight line that is fitted to the measured shifts of 27 sites. How well it ranks similar crystals hasn't been tested.", "Spin–orbit coupling is left out, which can move the gradients at and beside Sn and Te. In our tests it moved some heavy elements' by next to nothing, and Bi's in Bi₂Se₃ by over half.", "The remaining notes are on the crystal's structure and ground state.", "Without spin–orbit coupling, a narrow gap in r²SCAN+rVV10 of a compound of Sb, Te, Hg or Tl can be too wide as well as too narrow."], "structure": {"cell": {"a": 4.263, "b": 4.725, "c": 11.865}, "sites": [["Sn", "2a", 0, 0.1106, 0], ["Sn", "2b", 0.5, 0.3228, 0.2365], ["Te", "2a", 0, 0.2458, 0.7535], ["Se", "2b", 0.5, 0.2617, 0.4652]], "relaxed_in": "r²SCAN+rVV10", "starting_structure": "a calculated one from the Open Quantum Materials Database"}, "values": {"sites": {"Sn1": {"isomer_shift_mm_per_s": 3.32, "quadrupole_splitting_mm_per_s": 0.78, "Vzz_1e21_V_per_m2": -9.29, "asymmetry": 0.22, "Vzz_axis": "at 61° to its shortest bond (to Se)"}, "Sn2": {"isomer_shift_mm_per_s": 3.2, "quadrupole_splitting_mm_per_s": 0.82, "Vzz_1e21_V_per_m2": -9.68, "asymmetry": 0.33, "Vzz_axis": "at 41° to its shortest bond (to Se)"}}, "mean_isomer_shift_mm_per_s": 3.26}, "ground_state": {"method": "r²SCAN+rVV10", "program": "dft", "energy_above_hull_meV_per_atom": 21, "magnetic_order": "none"}, "notes_on_the_results": {"notes": ["By Löwdin's projections, Sn1's valence shell holds 1.82 s and 1.89 p electrons, of which the p orbital along the axis of Vzz holds 0.72 electrons, and the two across it 0.59 each on average; Sn2's valence shell holds 1.79 s and 2.00 p electrons, of which the p orbital along the axis of Vzz holds 0.75 electrons, and the two across it 0.63 each on average. These counts move charge from anions to cations, so they compare only between sites with like neighbours, and to about 0.03 electron. In our tests an imbalance of under 0.2 electron followed the gradient poorly. In a few test crystals an s electron was worth about +3.6 mm/s of shift, and a p electron −0.4."]}, "run_times": {"this_property": ["r²SCAN+rVV10 single point with electric field gradients (8 atoms, 168 k-points): 27 s on 4 vCPUs (AMD EPYC).", "r²SCAN+rVV10 single point (8 atoms, 168 k-points): 44 s on 4 vCPUs (AMD EPYC).", "Together these used 4.7 vCPU-minutes."]}}